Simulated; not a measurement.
{"material": "amorphous Si₀.₅Ti₀.₅O₁.₂₂N₀.₅₂ on GaN", "family": "amorphous insulators on GaN and silicon carbide", "design": {"channel": "GaN", "host": "Ti", "guest": "Si", "share": 0.5, "nitrogen": 0.3}, "what": "one periodic stack of amorphous Si₀.₅Ti₀.₅O₁.₂₂N₀.₅₂ and GaN(0001), with two interfaces", "formula": "Ga120Ti22H18N146O58Si22", "method": "Quenched from the melt with the learned potential PET-MAD, and partly relaxed in r²SCAN with the channel's inner planes held. The barriers use this stack's line-up, HSE06 edges for the channel, and dielectric-dependent PBE0 edges for the vibrating glass. The channel is two mirrored halves, whose backs are capped with hydrogen and face each other across a gap.", "check_against_measurements": {"summary": "Barriers for holes were compared with 18 photoemission values from three groups, mostly of simple oxides on GaN. A change of insulator within one group's values was 0.63 eV off, against 1.03 eV for predicting no change, but among the metal oxides alone it was hardly better than predicting no change. Barriers for electrons failed the same check (1.6 eV off, no better than no change), and oxynitrides, the interface's own dipole and the other properties are unchecked.", "properties": {"barrier for holes": {"bar": "missed, with an error in a change of 0.63 eV, where 0.5 was allowed and predicting no change gives 1.03", "least_change_taken_as_resolved": "0.65 eV"}}, "failed": {"barrier for electrons": "an error in a change of 1.63 eV, against a bar of 0.50 and 1.60 for predicting no change"}}, "known_limit": "Against 12 measured cases on GaN and SiC, ten of this method's conduction edges were within about 0.8 eV, as often high as low. MgO's was about 3 eV too low, and that of an oxide of Al and Ti 1.5 eV too high. So a change in the barrier for electrons between insulators was no better than predicting none.", "caveats": ["By our own rule, a cell is partly crystallised if its cations' strongest Bragg peak is over half a perfect crystal's. Glassy ones have 0.15 to 0.4 of it, and some lie between.", "The hybrid's gaps of these glasses can miss those of real films by about 2 eV either way. Silica's is 9.9 eV against a measured 8.9 (Afanas'ev and Stesmans, 2000), and MgO's barriers on GaN are 2.3 eV for holes and 0.1 for electrons, against a measured 1.2 and 2.8 (Supardan and colleagues, 2019)."], "against_photoemission": "This very pair wasn't compared. In the check's SiO₂ on GaN, the barrier for holes is within 0.1 eV of the median of 2 series of measurements (whose values span 1.2 eV). In the check's TiO₂ on GaN, the insulator's conduction edge over the channel's valence edge is 0.53 eV above one group's measured value, and the barrier for holes is 0.34 eV above one group's measured value. Nitrogen moves the valence edge, and this design may miss by another amount.", "quench_ps": 13.8, "partly_crystallised": false, "strongest_bragg_peak_of_the_cations": 0.181, "barriers_ev": {"electrons": 1.601, "holes": -0.181}, "r2scan_gap_at_one_k_point_ev": 1.633, "largest_force_left_ev_angstrom": 0.056, "structure_from_learned_potential": {"lattice_angstrom": [[9.567, 5.524, 0.0], [-9.567, 5.524, 0.0], [0.0, 0.0, 45.838]], "sites_fractional": [["Ga", 0.0029, 0.4915, 0.6128], ["Ga", 0.1551, 0.8214, 0.6121], ["Ga", 0.9952, 0.9945, 0.6106], ["Ga", 0.162, 0.333, 0.6106], ["Ga", 0.3344, 0.6696, 0.6116], ["Ga", 0.3297, 0.1586, 0.6124], ["Ga", 0.4998, 0.5035, 0.6119], ["Ga", 0.665, 0.8364, 0.6111], ["Ga", 0.4943, 0.9989, 0.6106], ["Ga", 0.6712, 0.3281, 0.6137], ["Ga", 0.828, 0.6644, 0.6084], ["Ga", 0.8322, 0.1639, 0.6137], ["N", 0.1636, 0.6615, 0.597], ["N", 0.3209, 0.9914, 0.5978], ["N", 0.1654, 0.1649, 0.5998], ["N", 0.3294, 0.4973, 0.5989], ["N", 0.4993, 0.8353, 0.5972], ["N", 0.499, 0.3299, 0.6015], ["N", 0.6631, 0.6665, 0.5961], ["N", 0.8345, 0.0002, 0.5977], ["N", 0.6676, 0.1633, 0.5978], ["N", 0.836, 0.4986, 0.599], ["N", 0.9958, 0.8321, 0.5967], ["N", 0.9949, 0.3242, 0.5965], ["Ga", 0.166, 0.6659, 0.5553], ["Ga", 0.3313, 0.9982, 0.5552], ["Ga", 0.1666, 0.1663, 0.5554], ["Ga", 0.3329, 0.5003, 0.5554], ["Ga", 0.5, 0.8337, 0.555], ["Ga", 0.5007, 0.3331, 0.5564], ["Ga", 0.6662, 0.6672, 0.5544], ["Ga", 0.8333, 0.0006, 0.5552], ["Ga", 0.6677, 0.1664, 0.5556], ["Ga", 0.8344, 0.4994, 0.5557], ["Ga", 0.0003, 0.8335, 0.5545], ["Ga", 0.9986, 0.332, 0.5547], ["N", 0.0, 0.5, 0.5415], ["N", 0.1667, 0.8333, 0.5415], ["N", 0.0, 0.0, 0.5415], ["N", 0.1667, 0.3333, 0.5415], ["N", 0.3333, 0.6667, 0.5415], ["N", 0.3333, 0.1667, 0.5415], ["N", 0.5, 0.5, 0.5415], ["N", 0.6667, 0.8333, 0.5415], ["N", 0.5, 0.0, 0.5415], ["N", 0.6667, 0.3333, 0.5415], ["N", 0.8333, 0.6667, 0.5415], ["N", 0.8333, 0.1667, 0.5415], ["Ga", 0.0, 0.5, 0.4988], ["Ga", 0.1667, 0.8333, 0.4988], ["Ga", 0.0, 0.0, 0.4988], ["Ga", 0.1667, 0.3333, 0.4988], ["Ga", 0.3333, 0.6667, 0.4988], ["Ga", 0.3333, 0.1667, 0.4988], ["Ga", 0.5, 0.5, 0.4988], ["Ga", 0.6667, 0.8333, 0.4988], ["Ga", 0.5, 0.0, 0.4988], ["Ga", 0.6667, 0.3333, 0.4988], ["Ga", 0.8333, 0.6667, 0.4988], ["Ga", 0.8333, 0.1667, 0.4988], ["N", 0.1667, 0.6667, 0.4848], ["N", 0.3333, 1.0, 0.4848], ["N", 0.1667, 0.1667, 0.4848], ["N", 0.3333, 0.5, 0.4848], ["N", 0.5, 0.8333, 0.4848], ["N", 0.5, 0.3333, 0.4848], ["N", 0.6667, 0.6667, 0.4848], ["N", 0.8333, 1.0, 0.4848], ["N", 0.6667, 0.1667, 0.4848], ["N", 0.8333, 0.5, 0.4848], ["N", 0.0, 0.8333, 0.4848], ["N", 1.0, 0.3333, 0.4848], ["Ga", 0.1667, 0.6667, 0.4421], ["Ga", 0.3333, 1.0, 0.4421], ["Ga", 0.1667, 0.1667, 0.4421], ["Ga", 0.3333, 0.5, 0.4421], ["Ga", 0.5, 0.8333, 0.4421], ["Ga", 0.5, 0.3333, 0.4421], ["Ga", 0.6667, 0.6667, 0.4421], ["Ga", 0.8333, 1.0, 0.4421], ["Ga", 0.6667, 0.1667, 0.4421], ["Ga", 0.8333, 0.5, 0.4421], ["Ga", 0.0, 0.8333, 0.4421], ["Ga", 1.0, 0.3333, 0.4421], ["N", 0.0, 0.5, 0.4282], ["N", 0.1667, 0.8333, 0.4282], ["N", 0.0, 0.0, 0.4282], ["N", 0.1667, 0.3333, 0.4282], ["N", 0.3333, 0.6667, 0.4282], ["N", 0.3333, 0.1667, 0.4282], ["N", 0.5, 0.5, 0.4282], ["N", 0.6667, 0.8333, 0.4282], ["N", 0.5, 0.0, 0.4282], ["N", 0.6667, 0.3333, 0.4282], ["N", 0.8333, 0.6667, 0.4282], ["N", 0.8333, 0.1667, 0.4282], ["Ga", 0.0, 0.5, 0.3855], ["Ga", 0.1667, 0.8333, 0.3855], ["Ga", 0.0, 0.0, 0.3855], ["Ga", 0.1667, 0.3333, 0.3855], ["Ga", 0.3333, 0.6667, 0.3855], ["Ga", 0.3333, 0.1667, 0.3855], ["Ga", 0.5, 0.5, 0.3855], ["Ga", 0.6667, 0.8333, 0.3855], ["Ga", 0.5, 0.0, 0.3855], ["Ga", 0.6667, 0.3333, 0.3855], ["Ga", 0.8333, 0.6667, 0.3855], ["Ga", 0.8333, 0.1667, 0.3855], ["N", 0.1667, 0.6667, 0.3715], ["N", 0.3333, 1.0, 0.3715], ["N", 0.1667, 0.1667, 0.3715], ["N", 0.3333, 0.5, 0.3715], ["N", 0.5, 0.8333, 0.3715], ["N", 0.5, 0.3333, 0.3715], ["N", 0.6667, 0.6667, 0.3715], ["N", 0.8333, 1.0, 0.3715], ["N", 0.6667, 0.1667, 0.3715], ["N", 0.8333, 0.5, 0.3715], ["N", 0.0, 0.8333, 0.3715], ["N", 1.0, 0.3333, 0.3715], ["H", 0.3333, 1.0, 0.3492], ["H", 0.1667, 0.1667, 0.3492], ["H", 0.3333, 0.5, 0.3492], ["H", 0.5, 0.8333, 0.3492], ["H", 0.6667, 0.6667, 0.3492], ["H", 0.6667, 0.1667, 0.3492], ["H", 0.8333, 0.5, 0.3492], ["H", 0.0, 0.8333, 0.3492], ["H", 1.0, 0.3333, 0.3492], ["Ga", 0.9987, 0.5098, 0.9986], ["Ga", 0.1713, 0.8342, 0.0007], ["Ga", 0.0004, 0.0007, 0.9996], ["Ga", 0.1647, 0.3371, 0.0072], ["Ga", 0.3316, 0.6689, 0.0004], ["Ga", 0.3274, 0.1639, 0.001], ["Ga", 0.4942, 0.4991, 0.9978], ["Ga", 0.668, 0.8353, 0.0029], ["Ga", 0.5038, 0.0025, 0.0019], ["Ga", 0.667, 0.3371, 0.9986], ["Ga", 0.8318, 0.6692, 0.9999], ["Ga", 0.8324, 0.1685, 0.001], ["N", 0.1665, 0.6672, 0.0155], ["N", 0.3366, 0.0025, 0.0145], ["N", 0.1633, 0.1687, 0.0146], ["N", 0.3336, 0.5016, 0.0146], ["N", 0.5001, 0.8337, 0.0146], ["N", 0.4955, 0.3333, 0.0122], ["N", 0.6595, 0.6633, 0.0138], ["N", 0.8359, 0.0027, 0.0151], ["N", 0.6674, 0.1724, 0.0146], ["N", 0.8308, 0.5032, 0.0142], ["N", 0.0033, 0.8347, 0.0138], ["N", 0.9979, 0.3391, 0.013], ["Ga", 0.1663, 0.6665, 0.0571], ["Ga", 0.3336, 0.9997, 0.0571], ["Ga", 0.166, 0.1652, 0.0577], ["Ga", 0.3357, 0.502, 0.0575], ["Ga", 0.4998, 0.8333, 0.0572], ["Ga", 0.5001, 0.3338, 0.0558], ["Ga", 0.6657, 0.6655, 0.0566], ["Ga", 0.8343, 0.0005, 0.0572], ["Ga", 0.6665, 0.168, 0.0569], ["Ga", 0.8331, 0.5005, 0.0564], ["Ga", 0.0005, 0.8329, 0.0564], ["Ga", 0.998, 0.3346, 0.0572], ["N", 0.0, 0.5, 0.0706], ["N", 0.1667, 0.8333, 0.0706], ["N", 0.0, 0.0, 0.0706], ["N", 0.1667, 0.3333, 0.0706], ["N", 0.3333, 0.6667, 0.0706], ["N", 0.3333, 0.1667, 0.0706], ["N", 0.5, 0.5, 0.0706], ["N", 0.6667, 0.8333, 0.0706], ["N", 0.5, 0.0, 0.0706], ["N", 0.6667, 0.3333, 0.0706], ["N", 0.8333, 0.6667, 0.0706], ["N", 0.8333, 0.1667, 0.0706], ["Ga", 0.0, 0.5, 0.1133], ["Ga", 0.1667, 0.8333, 0.1133], ["Ga", 0.0, 0.0, 0.1133], ["Ga", 0.1667, 0.3333, 0.1133], ["Ga", 0.3333, 0.6667, 0.1133], ["Ga", 0.3333, 0.1667, 0.1133], ["Ga", 0.5, 0.5, 0.1133], ["Ga", 0.6667, 0.8333, 0.1133], ["Ga", 0.5, 0.0, 0.1133], ["Ga", 0.6667, 0.3333, 0.1133], ["Ga", 0.8333, 0.6667, 0.1133], ["Ga", 0.8333, 0.1667, 0.1133], ["N", 0.1667, 0.6667, 0.1273], ["N", 0.3333, 1.0, 0.1273], ["N", 0.1667, 0.1667, 0.1273], ["N", 0.3333, 0.5, 0.1273], ["N", 0.5, 0.8333, 0.1273], ["N", 0.5, 0.3333, 0.1273], ["N", 0.6667, 0.6667, 0.1273], ["N", 0.8333, 1.0, 0.1273], ["N", 0.6667, 0.1667, 0.1273], ["N", 0.8333, 0.5, 0.1273], ["N", 0.0, 0.8333, 0.1273], ["N", 1.0, 0.3333, 0.1273], ["Ga", 0.1667, 0.6667, 0.17], ["Ga", 0.3333, 1.0, 0.17], ["Ga", 0.1667, 0.1667, 0.17], ["Ga", 0.3333, 0.5, 0.17], ["Ga", 0.5, 0.8333, 0.17], ["Ga", 0.5, 0.3333, 0.17], ["Ga", 0.6667, 0.6667, 0.17], ["Ga", 0.8333, 1.0, 0.17], ["Ga", 0.6667, 0.1667, 0.17], ["Ga", 0.8333, 0.5, 0.17], ["Ga", 0.0, 0.8333, 0.17], ["Ga", 1.0, 0.3333, 0.17], ["N", 0.0, 0.5, 0.1839], ["N", 0.1667, 0.8333, 0.1839], ["N", 0.0, 0.0, 0.1839], ["N", 0.1667, 0.3333, 0.1839], ["N", 0.3333, 0.6667, 0.1839], ["N", 0.3333, 0.1667, 0.1839], ["N", 0.5, 0.5, 0.1839], ["N", 0.6667, 0.8333, 0.1839], ["N", 0.5, 0.0, 0.1839], ["N", 0.6667, 0.3333, 0.1839], ["N", 0.8333, 0.6667, 0.1839], ["N", 0.8333, 0.1667, 0.1839], ["Ga", 0.0, 0.5, 0.2266], ["Ga", 0.1667, 0.8333, 0.2266], ["Ga", 0.0, 0.0, 0.2266], ["Ga", 0.1667, 0.3333, 0.2266], ["Ga", 0.3333, 0.6667, 0.2266], ["Ga", 0.3333, 0.1667, 0.2266], ["Ga", 0.5, 0.5, 0.2266], ["Ga", 0.6667, 0.8333, 0.2266], ["Ga", 0.5, 0.0, 0.2266], ["Ga", 0.6667, 0.3333, 0.2266], ["Ga", 0.8333, 0.6667, 0.2266], ["Ga", 0.8333, 0.1667, 0.2266], ["N", 0.1667, 0.6667, 0.2406], ["N", 0.3333, 1.0, 0.2406], ["N", 0.1667, 0.1667, 0.2406], ["N", 0.3333, 0.5, 0.2406], ["N", 0.5, 0.8333, 0.2406], ["N", 0.5, 0.3333, 0.2406], ["N", 0.6667, 0.6667, 0.2406], ["N", 0.8333, 1.0, 0.2406], ["N", 0.6667, 0.1667, 0.2406], ["N", 0.8333, 0.5, 0.2406], ["N", 0.0, 0.8333, 0.2406], ["N", 1.0, 0.3333, 0.2406], ["H", 0.3333, 1.0, 0.2629], ["H", 0.1667, 0.1667, 0.2629], ["H", 0.3333, 0.5, 0.2629], ["H", 0.5, 0.8333, 0.2629], ["H", 0.6667, 0.6667, 0.2629], ["H", 0.6667, 0.1667, 0.2629], ["H", 0.8333, 0.5, 0.2629], ["H", 0.0, 0.8333, 0.2629], ["H", 1.0, 0.3333, 0.2629], ["Ti", 0.6161, 0.5687, 0.7712], ["O", 0.3643, 0.9352, 0.7557], ["O", 0.7599, 0.7354, 0.7926], ["Si", 0.316, 0.1054, 0.8297], ["O", 0.4416, 0.7618, 0.7128], ["O", 0.3471, 0.9614, 0.6958], ["N", 0.8518, 0.0238, 0.7671], ["O", 0.3363, 0.7214, 0.6498], ["O", 0.4577, 0.1116, 0.8162], ["Ti", 0.5035, 0.0275, 0.7801], ["O", 0.1609, 0.6651, 0.911], ["O", 0.9241, 0.7453, 0.6994], ["Ti", 0.884, 0.19, 0.7972], ["Ti", 0.7483, 0.5424, 0.8691], ["Ti", 0.7752, 0.0861, 0.7368], ["Ti", 0.5351, 0.8892, 0.8874], ["O", 0.6496, 0.7964, 0.8706], ["N", 0.7667, 0.4073, 0.7128], ["O", 0.1547, 0.6129, 0.7038], ["Si", 0.3597, 0.4132, 0.8122], ["Si", 0.8682, 0.3676, 0.8633], ["O", 0.8048, 0.7034, 0.9619], ["Ti", 0.0001, 0.0113, 0.7433], ["N", 0.2117, 0.4434, 0.9216], ["N", 0.8485, 0.2178, 0.848], ["O", 0.1679, 0.7847, 0.8499], ["Ti", 0.4599, 0.9238, 0.7214], ["O", 0.3921, 0.7278, 0.8666], ["O", 0.866, 0.0198, 0.71], ["O", 0.4509, 0.485, 0.9562], ["O", 0.5037, 0.4421, 0.7965], ["N", 0.5174, 0.8609, 0.8053], ["N", 0.0886, 0.7642, 0.6513], ["Si", 0.1433, 0.0537, 0.9386], ["N", 0.7963, 0.5644, 0.7603], ["O", 0.127, 0.0846, 0.7075], ["N", 0.2879, 0.2436, 0.8222], ["Ti", 0.3706, 0.0137, 0.9354], ["O", 0.9122, 0.0152, 0.8709], ["Si", 0.6562, 0.6924, 0.6636], ["O", 0.9985, 0.5245, 0.8518], ["N", 0.3948, 0.9192, 0.9056], ["O", 0.8147, 0.7149, 0.6484], ["O", 0.5318, 1.0, 0.9611], ["O", 0.036, 0.3378, 0.7029], ["O", 0.5123, 0.2346, 0.6887], ["O", 0.2852, 0.1217, 0.6575], ["Si", 0.1342, 0.1258, 0.8043], ["O", 0.3028, 0.4839, 0.7173], ["Ti", 0.1021, 0.4795, 0.8951], ["Si", 0.409, 0.0877, 0.6732], ["N", 0.868, 0.1692, 0.655], ["Si", 0.8358, 0.8487, 0.9476], ["N", 0.7165, 0.3602, 0.8526], ["O", 0.1641, 0.1805, 0.9182], ["N", 0.3084, 0.6442, 0.9603], ["O", 0.8474, 0.2582, 0.7545], ["O", 0.0142, 0.9676, 0.6564], ["Ti", 0.647, 0.8554, 0.7804], ["N", 0.072, 0.4632, 0.6496], ["O", 0.5165, 0.5682, 0.6491], ["N", 0.1043, 0.309, 0.8731], ["Ti", 0.2376, 0.8965, 0.8837], ["Ti", 0.7574, 0.0066, 0.677], ["O", 0.1286, 0.1342, 0.7685], ["O", 0.5843, 0.2157, 0.7599], ["Si", 0.0192, 0.3094, 0.6676], ["O", 0.8099, 0.1535, 0.9614], ["O", 0.4847, 0.0638, 0.6464], ["Si", 0.6693, 0.3595, 0.6814], ["Ti", 0.3783, 0.7086, 0.8265], ["Si", 0.0808, 0.6584, 0.8277], ["Ti", 0.5557, 0.3837, 0.9309], ["N", 0.6019, 0.965, 0.7535], ["N", 0.0078, 0.555, 0.9585], ["O", 0.6753, 0.9945, 0.9143], ["O", 0.6431, 0.0444, 0.7011], ["O", 0.8227, 0.839, 0.9134], ["N", 0.6797, 0.3726, 0.9581], ["Ti", 0.842, 0.4585, 0.9334], ["Ti", 0.1685, 0.6526, 0.6656], ["O", 0.6592, 0.7065, 0.6991], ["N", 0.7203, 0.4991, 0.9092], ["N", 0.3925, 0.5473, 0.8351], ["N", 0.5363, 0.6825, 0.761], ["O", 0.9731, 0.682, 0.8069], ["Ti", 0.7593, 0.5837, 0.7151], ["Si", 0.1462, 0.4865, 0.7872], ["O", 0.1672, 0.9983, 0.8124], ["O", 0.2492, 0.4207, 0.789], ["N", 0.9987, 0.1346, 0.8193], ["O", 0.992, 0.3781, 0.7993], ["Si", 0.142, 0.1131, 0.6735], ["N", 0.9922, 0.9847, 0.9584], ["Ti", 0.4806, 0.5936, 0.8729], ["O", 0.8601, 0.741, 0.8656], ["Si", 0.969, 0.7957, 0.6663], ["O", 0.6973, 0.141, 0.8019], ["N", 0.1843, 0.9537, 0.9171], ["O", 0.5724, 0.0231, 0.8616], ["Si", 0.1559, 0.4823, 0.7196], ["O", 0.2267, 0.8294, 0.962], ["O", 0.9805, 0.8504, 0.7594], ["Si", 0.8921, 0.715, 0.781], ["Ti", 0.7506, 0.3592, 0.7519], ["O", 0.4766, 0.6622, 0.9133], ["O", 0.1217, 0.4999, 0.7529], ["O", 0.703, 0.8777, 0.9612], ["Si", 0.6801, 0.0143, 0.9485], ["O", 0.5969, 0.5368, 0.8578], ["N", 0.9066, 0.388, 0.9006], ["O", 0.6714, 0.5075, 0.679], ["O", 0.5685, 0.5031, 0.7326], ["Si", 0.1767, 0.6729, 0.9469], ["Si", 0.3677, 0.5614, 0.9381], ["Si", 0.2194, 0.3207, 0.8993], ["O", 0.2749, 0.1106, 0.9627], ["Si", 0.8144, 0.8499, 0.8783], ["O", 0.3094, 0.0641, 0.8634], ["Si", 0.9714, 0.1682, 0.8549], ["Ti", 0.4854, 0.6228, 0.7227], ["N", 0.1964, 0.6318, 0.808], ["Ti", 0.6441, 0.1735, 0.8383], ["O", 0.7278, 0.336, 0.6514], ["O", 0.4727, 0.2004, 0.9226], ["O", 0.1366, 0.2508, 0.6597], ["O", 0.3884, 0.4016, 0.8926], ["N", 0.6785, 0.8509, 0.6522]]}, "structure_after_r2scan": {"lattice_angstrom": [[9.567, 5.524, 0.0], [-9.567, 5.524, 0.0], [0.0, 0.0, 45.838]], "sites_fractional": [["Ga", 0.0035, 0.4904, 0.6126], ["Ga", 0.1571, 0.8215, 0.6122], ["Ga", 0.9964, 0.9936, 0.6109], ["Ga", 0.1638, 0.3305, 0.6114], ["Ga", 0.3364, 0.6694, 0.612], ["Ga", 0.3318, 0.1584, 0.6124], ["Ga", 0.5009, 0.5036, 0.612], ["Ga", 0.667, 0.8335, 0.6129], ["Ga", 0.4966, 0.0002, 0.6112], ["Ga", 0.6719, 0.3289, 0.6135], ["Ga", 0.8306, 0.6642, 0.6084], ["Ga", 0.834, 0.1627, 0.6139], ["N", 0.1653, 0.6613, 0.5972], ["N", 0.3237, 0.9915, 0.5978], ["N", 0.1668, 0.1633, 0.5994], ["N", 0.3299, 0.4968, 0.5989], ["N", 0.5025, 0.8362, 0.598], ["N", 0.4998, 0.3301, 0.601], ["N", 0.6652, 0.6661, 0.5962], ["N", 0.8348, 0.9985, 0.598], ["N", 0.6698, 0.1642, 0.598], ["N", 0.8377, 0.4986, 0.5985], ["N", 0.998, 0.8321, 0.5966], ["N", 0.9974, 0.3232, 0.5967], ["Ga", 0.1662, 0.6659, 0.5555], ["Ga", 0.3316, 0.9982, 0.5555], ["Ga", 0.1666, 0.1662, 0.5557], ["Ga", 0.3326, 0.5, 0.5557], ["Ga", 0.5007, 0.8341, 0.5556], ["Ga", 0.5007, 0.3332, 0.5565], ["Ga", 0.6664, 0.6675, 0.5547], ["Ga", 0.8331, 0.0002, 0.5557], ["Ga", 0.668, 0.1666, 0.5558], ["Ga", 0.8346, 0.4995, 0.5557], ["Ga", 0.0005, 0.8336, 0.5547], ["Ga", 0.999, 0.3318, 0.5551], ["N", 0.0, 0.5, 0.5415], ["N", 0.1667, 0.8333, 0.5415], ["N", 0.0, 0.0, 0.5415], ["N", 0.1667, 0.3333, 0.5415], ["N", 0.3333, 0.6667, 0.5415], ["N", 0.3333, 0.1667, 0.5415], ["N", 0.5, 0.5, 0.5415], ["N", 0.6667, 0.8333, 0.5415], ["N", 0.5, 0.0, 0.5415], ["N", 0.6667, 0.3333, 0.5415], ["N", 0.8333, 0.6667, 0.5415], ["N", 0.8333, 0.1667, 0.5415], ["Ga", 0.0, 0.5, 0.4988], ["Ga", 0.1667, 0.8333, 0.4988], ["Ga", 0.0, 0.0, 0.4988], ["Ga", 0.1667, 0.3333, 0.4988], ["Ga", 0.3333, 0.6667, 0.4988], ["Ga", 0.3333, 0.1667, 0.4988], ["Ga", 0.5, 0.5, 0.4988], ["Ga", 0.6667, 0.8333, 0.4988], ["Ga", 0.5, 0.0, 0.4988], ["Ga", 0.6667, 0.3333, 0.4988], ["Ga", 0.8333, 0.6667, 0.4988], ["Ga", 0.8333, 0.1667, 0.4988], ["N", 0.1667, 0.6667, 0.4848], ["N", 0.3333, 1.0, 0.4848], ["N", 0.1667, 0.1667, 0.4848], ["N", 0.3333, 0.5, 0.4848], ["N", 0.5, 0.8333, 0.4848], ["N", 0.5, 0.3333, 0.4848], ["N", 0.6667, 0.6667, 0.4848], ["N", 0.8333, 1.0, 0.4848], ["N", 0.6667, 0.1667, 0.4848], ["N", 0.8333, 0.5, 0.4848], ["N", 0.0, 0.8333, 0.4848], ["N", 1.0, 0.3333, 0.4848], ["Ga", 0.1667, 0.6667, 0.4421], ["Ga", 0.3333, 1.0, 0.4421], ["Ga", 0.1667, 0.1667, 0.4421], ["Ga", 0.3333, 0.5, 0.4421], ["Ga", 0.5, 0.8333, 0.4421], ["Ga", 0.5, 0.3333, 0.4421], ["Ga", 0.6667, 0.6667, 0.4421], ["Ga", 0.8333, 1.0, 0.4421], ["Ga", 0.6667, 0.1667, 0.4421], ["Ga", 0.8333, 0.5, 0.4421], ["Ga", 0.0, 0.8333, 0.4421], ["Ga", 1.0, 0.3333, 0.4421], ["N", 0.0, 0.5, 0.4282], ["N", 0.1667, 0.8333, 0.4282], ["N", 0.0, 0.0, 0.4282], ["N", 0.1667, 0.3333, 0.4282], ["N", 0.3333, 0.6667, 0.4282], ["N", 0.3333, 0.1667, 0.4282], ["N", 0.5, 0.5, 0.4282], ["N", 0.6667, 0.8333, 0.4282], ["N", 0.5, 0.0, 0.4282], ["N", 0.6667, 0.3333, 0.4282], ["N", 0.8333, 0.6667, 0.4282], ["N", 0.8333, 0.1667, 0.4282], ["Ga", 0.0, 0.5, 0.3855], ["Ga", 0.1667, 0.8333, 0.3855], ["Ga", 0.0, 0.0, 0.3855], ["Ga", 0.1667, 0.3333, 0.3855], ["Ga", 0.3333, 0.6667, 0.3855], ["Ga", 0.3333, 0.1667, 0.3855], ["Ga", 0.5, 0.5, 0.3855], ["Ga", 0.6667, 0.8333, 0.3855], ["Ga", 0.5, 0.0, 0.3855], ["Ga", 0.6667, 0.3333, 0.3855], ["Ga", 0.8333, 0.6667, 0.3855], ["Ga", 0.8333, 0.1667, 0.3855], ["N", 0.1667, 0.6667, 0.3715], ["N", 0.3333, 1.0, 0.3715], ["N", 0.1667, 0.1667, 0.3715], ["N", 0.3333, 0.5, 0.3715], ["N", 0.5, 0.8333, 0.3715], ["N", 0.5, 0.3333, 0.3715], ["N", 0.6667, 0.6667, 0.3715], ["N", 0.8333, 1.0, 0.3715], ["N", 0.6667, 0.1667, 0.3715], ["N", 0.8333, 0.5, 0.3715], ["N", 0.0, 0.8333, 0.3715], ["N", 1.0, 0.3333, 0.3715], ["H", 0.3333, 1.0, 0.3492], ["H", 0.1667, 0.1667, 0.3492], ["H", 0.3333, 0.5, 0.3492], ["H", 0.5, 0.8333, 0.3492], ["H", 0.6667, 0.6667, 0.3492], ["H", 0.6667, 0.1667, 0.3492], ["H", 0.8333, 0.5, 0.3492], ["H", 0.0, 0.8333, 0.3492], ["H", 1.0, 0.3333, 0.3492], ["Ga", 0.0002, 0.5119, 0.9982], ["Ga", 0.1729, 0.8353, 0.0001], ["Ga", 0.0022, 0.0019, 0.9991], ["Ga", 0.1663, 0.3384, 0.0065], ["Ga", 0.3327, 0.6699, 0.0001], ["Ga", 0.3295, 0.165, 0.0006], ["Ga", 0.4957, 0.501, 0.9975], ["Ga", 0.6698, 0.8367, 0.0023], ["Ga", 0.5052, 0.0035, 0.0013], ["Ga", 0.6693, 0.3391, 0.9978], ["Ga", 0.8334, 0.6708, 0.9996], ["Ga", 0.8338, 0.1697, 0.0008], ["N", 0.1683, 0.6689, 0.0154], ["N", 0.3383, 0.0034, 0.0144], ["N", 0.1652, 0.1699, 0.0144], ["N", 0.3349, 0.5028, 0.0146], ["N", 0.5023, 0.8353, 0.0144], ["N", 0.4972, 0.3351, 0.0121], ["N", 0.661, 0.6651, 0.0138], ["N", 0.8376, 0.0038, 0.015], ["N", 0.6686, 0.1735, 0.0144], ["N", 0.8324, 0.5049, 0.0141], ["N", 0.0052, 0.8362, 0.0137], ["N", 0.9994, 0.3401, 0.013], ["Ga", 0.1664, 0.6668, 0.0568], ["Ga", 0.3338, 0.9997, 0.0567], ["Ga", 0.1661, 0.1654, 0.0573], ["Ga", 0.3357, 0.5021, 0.0572], ["Ga", 0.5001, 0.8335, 0.0568], ["Ga", 0.5005, 0.3342, 0.0555], ["Ga", 0.6658, 0.6658, 0.0564], ["Ga", 0.8344, 0.0007, 0.0569], ["Ga", 0.6665, 0.1682, 0.0566], ["Ga", 0.8332, 0.5007, 0.0561], ["Ga", 0.0008, 0.833, 0.0561], ["Ga", 0.9983, 0.3348, 0.0568], ["N", 0.0, 0.5, 0.0706], ["N", 0.1667, 0.8333, 0.0706], ["N", 0.0, 0.0, 0.0706], ["N", 0.1667, 0.3333, 0.0706], ["N", 0.3333, 0.6667, 0.0706], ["N", 0.3333, 0.1667, 0.0706], ["N", 0.5, 0.5, 0.0706], ["N", 0.6667, 0.8333, 0.0706], ["N", 0.5, 0.0, 0.0706], ["N", 0.6667, 0.3333, 0.0706], ["N", 0.8333, 0.6667, 0.0706], ["N", 0.8333, 0.1667, 0.0706], ["Ga", 0.0, 0.5, 0.1133], ["Ga", 0.1667, 0.8333, 0.1133], ["Ga", 0.0, 0.0, 0.1133], ["Ga", 0.1667, 0.3333, 0.1133], ["Ga", 0.3333, 0.6667, 0.1133], ["Ga", 0.3333, 0.1667, 0.1133], ["Ga", 0.5, 0.5, 0.1133], ["Ga", 0.6667, 0.8333, 0.1133], ["Ga", 0.5, 0.0, 0.1133], ["Ga", 0.6667, 0.3333, 0.1133], ["Ga", 0.8333, 0.6667, 0.1133], ["Ga", 0.8333, 0.1667, 0.1133], ["N", 0.1667, 0.6667, 0.1273], ["N", 0.3333, 1.0, 0.1273], ["N", 0.1667, 0.1667, 0.1273], ["N", 0.3333, 0.5, 0.1273], ["N", 0.5, 0.8333, 0.1273], ["N", 0.5, 0.3333, 0.1273], ["N", 0.6667, 0.6667, 0.1273], ["N", 0.8333, 1.0, 0.1273], ["N", 0.6667, 0.1667, 0.1273], ["N", 0.8333, 0.5, 0.1273], ["N", 0.0, 0.8333, 0.1273], ["N", 1.0, 0.3333, 0.1273], ["Ga", 0.1667, 0.6667, 0.17], ["Ga", 0.3333, 1.0, 0.17], ["Ga", 0.1667, 0.1667, 0.17], ["Ga", 0.3333, 0.5, 0.17], ["Ga", 0.5, 0.8333, 0.17], ["Ga", 0.5, 0.3333, 0.17], ["Ga", 0.6667, 0.6667, 0.17], ["Ga", 0.8333, 1.0, 0.17], ["Ga", 0.6667, 0.1667, 0.17], ["Ga", 0.8333, 0.5, 0.17], ["Ga", 0.0, 0.8333, 0.17], ["Ga", 1.0, 0.3333, 0.17], ["N", 0.0, 0.5, 0.1839], ["N", 0.1667, 0.8333, 0.1839], ["N", 0.0, 0.0, 0.1839], ["N", 0.1667, 0.3333, 0.1839], ["N", 0.3333, 0.6667, 0.1839], ["N", 0.3333, 0.1667, 0.1839], ["N", 0.5, 0.5, 0.1839], ["N", 0.6667, 0.8333, 0.1839], ["N", 0.5, 0.0, 0.1839], ["N", 0.6667, 0.3333, 0.1839], ["N", 0.8333, 0.6667, 0.1839], ["N", 0.8333, 0.1667, 0.1839], ["Ga", 0.0, 0.5, 0.2266], ["Ga", 0.1667, 0.8333, 0.2266], ["Ga", 0.0, 0.0, 0.2266], ["Ga", 0.1667, 0.3333, 0.2266], ["Ga", 0.3333, 0.6667, 0.2266], ["Ga", 0.3333, 0.1667, 0.2266], ["Ga", 0.5, 0.5, 0.2266], ["Ga", 0.6667, 0.8333, 0.2266], ["Ga", 0.5, 0.0, 0.2266], ["Ga", 0.6667, 0.3333, 0.2266], ["Ga", 0.8333, 0.6667, 0.2266], ["Ga", 0.8333, 0.1667, 0.2266], ["N", 0.1667, 0.6667, 0.2406], ["N", 0.3333, 1.0, 0.2406], ["N", 0.1667, 0.1667, 0.2406], ["N", 0.3333, 0.5, 0.2406], ["N", 0.5, 0.8333, 0.2406], ["N", 0.5, 0.3333, 0.2406], ["N", 0.6667, 0.6667, 0.2406], ["N", 0.8333, 1.0, 0.2406], ["N", 0.6667, 0.1667, 0.2406], ["N", 0.8333, 0.5, 0.2406], ["N", 0.0, 0.8333, 0.2406], ["N", 1.0, 0.3333, 0.2406], ["H", 0.3333, 1.0, 0.2629], ["H", 0.1667, 0.1667, 0.2629], ["H", 0.3333, 0.5, 0.2629], ["H", 0.5, 0.8333, 0.2629], ["H", 0.6667, 0.6667, 0.2629], ["H", 0.6667, 0.1667, 0.2629], ["H", 0.8333, 0.5, 0.2629], ["H", 0.0, 0.8333, 0.2629], ["H", 1.0, 0.3333, 0.2629], ["Ti", 0.6237, 0.5744, 0.7731], ["O", 0.3693, 0.9404, 0.7557], ["O", 0.7705, 0.738, 0.7936], ["Si", 0.3232, 0.1084, 0.8297], ["O", 0.4406, 0.7622, 0.7141], ["O", 0.3588, 0.9738, 0.6958], ["N", 0.8595, 0.03, 0.767], ["O", 0.3375, 0.7189, 0.65], ["O", 0.4656, 0.1159, 0.8163], ["Ti", 0.5067, 0.0298, 0.7807], ["O", 0.1659, 0.669, 0.9108], ["O", 0.9297, 0.7566, 0.6994], ["Ti", 0.891, 0.1909, 0.7971], ["Ti", 0.7537, 0.5456, 0.8686], ["Ti", 0.7817, 0.0908, 0.7366], ["Ti", 0.5412, 0.8928, 0.887], ["O", 0.6567, 0.8004, 0.8702], ["N", 0.7699, 0.4223, 0.7121], ["O", 0.1592, 0.6105, 0.7035], ["Si", 0.3684, 0.4165, 0.8129], ["Si", 0.878, 0.3726, 0.8624], ["O", 0.8062, 0.7069, 0.9621], ["Ti", 0.0083, 0.0166, 0.7434], ["N", 0.2216, 0.4533, 0.9203], ["N", 0.8565, 0.2208, 0.8481], ["O", 0.1898, 0.7853, 0.8485], ["Ti", 0.4646, 0.9272, 0.7218], ["O", 0.3974, 0.7263, 0.8679], ["O", 0.8712, 0.0211, 0.7101], ["O", 0.4545, 0.4885, 0.9563], ["O", 0.514, 0.4436, 0.7981], ["N", 0.5203, 0.8676, 0.8053], ["N", 0.096, 0.7694, 0.6516], ["Si", 0.1479, 0.0575, 0.9382], ["N", 0.8073, 0.5704, 0.7605], ["O", 0.1332, 0.092, 0.7067], ["N", 0.2945, 0.2461, 0.8226], ["Ti", 0.3743, 0.0181, 0.9347], ["O", 0.9207, 0.0181, 0.8711], ["Si", 0.6595, 0.6765, 0.6657], ["O", 0.0138, 0.5261, 0.851], ["N", 0.3988, 0.9246, 0.9046], ["O", 0.8235, 0.714, 0.648], ["O", 0.5352, 0.0025, 0.9607], ["O", 0.043, 0.3367, 0.7025], ["O", 0.5144, 0.2504, 0.6878], ["O", 0.2891, 0.1266, 0.6571], ["Si", 0.1416, 0.1282, 0.8045], ["O", 0.3122, 0.4847, 0.7162], ["Ti", 0.1118, 0.4874, 0.8934], ["Si", 0.4167, 0.0994, 0.6733], ["N", 0.8677, 0.1668, 0.6551], ["Si", 0.839, 0.8518, 0.9473], ["N", 0.7286, 0.3678, 0.8518], ["O", 0.1711, 0.1896, 0.9195], ["N", 0.3111, 0.6468, 0.96], ["O", 0.8535, 0.2656, 0.7529], ["O", 0.0197, 0.9712, 0.6557], ["Ti", 0.6494, 0.8615, 0.7806], ["N", 0.0682, 0.4636, 0.6497], ["O", 0.5159, 0.5671, 0.649], ["N", 0.112, 0.3122, 0.8731], ["Ti", 0.2415, 0.8971, 0.8832], ["Ti", 0.7601, 0.0007, 0.6775], ["O", 0.136, 0.138, 0.7686], ["O", 0.5915, 0.222, 0.7596], ["Si", 0.018, 0.3094, 0.6674], ["O", 0.8134, 0.1575, 0.9612], ["O", 0.4925, 0.0777, 0.646], ["Si", 0.6707, 0.3778, 0.6812], ["Ti", 0.3821, 0.7138, 0.8272], ["Si", 0.0927, 0.6598, 0.8268], ["Ti", 0.5579, 0.3869, 0.9299], ["N", 0.6083, 0.972, 0.7539], ["N", 0.0097, 0.5572, 0.9583], ["O", 0.6806, 0.0009, 0.914], ["O", 0.6474, 0.043, 0.701], ["O", 0.8259, 0.8401, 0.9132], ["N", 0.6835, 0.3755, 0.9576], ["Ti", 0.8452, 0.4583, 0.9329], ["Ti", 0.1699, 0.6524, 0.6658], ["O", 0.6624, 0.7145, 0.701], ["N", 0.724, 0.4992, 0.9089], ["N", 0.4006, 0.5541, 0.835], ["N", 0.5406, 0.6849, 0.7632], ["O", 0.9829, 0.685, 0.8073], ["Ti", 0.7696, 0.5982, 0.718], ["Si", 0.1561, 0.4858, 0.7864], ["O", 0.1755, 0.001, 0.8122], ["O", 0.2608, 0.4228, 0.7889], ["N", 0.0051, 0.1352, 0.8193], ["O", 0.0023, 0.3778, 0.7989], ["Si", 0.146, 0.1177, 0.6729], ["N", 0.9959, 0.9875, 0.9581], ["Ti", 0.4871, 0.5985, 0.8733], ["O", 0.8686, 0.7443, 0.8658], ["Si", 0.975, 0.8, 0.6662], ["O", 0.7053, 0.1479, 0.8015], ["N", 0.1895, 0.9585, 0.9165], ["O", 0.5786, 0.0216, 0.8602], ["Si", 0.1642, 0.4808, 0.7189], ["O", 0.228, 0.831, 0.9617], ["O", 0.9872, 0.8546, 0.7594], ["Si", 0.9027, 0.7204, 0.7815], ["Ti", 0.7556, 0.3637, 0.7513], ["O", 0.4898, 0.6708, 0.9141], ["O", 0.131, 0.4962, 0.7522], ["O", 0.7066, 0.882, 0.9609], ["Si", 0.6841, 0.0182, 0.9481], ["O", 0.6016, 0.5382, 0.8581], ["N", 0.9177, 0.3964, 0.8997], ["O", 0.6722, 0.5266, 0.6797], ["O", 0.5792, 0.512, 0.7344], ["Si", 0.1784, 0.6746, 0.9466], ["Si", 0.3749, 0.5681, 0.9377], ["Si", 0.2272, 0.3265, 0.8994], ["O", 0.2791, 0.1115, 0.9625], ["Si", 0.8211, 0.8531, 0.8781], ["O", 0.3152, 0.0641, 0.8633], ["Si", 0.9797, 0.1708, 0.8549], ["Ti", 0.4913, 0.628, 0.7242], ["N", 0.2061, 0.6333, 0.8063], ["Ti", 0.6539, 0.1772, 0.838], ["O", 0.7306, 0.3559, 0.6512], ["O", 0.476, 0.2043, 0.9218], ["O", 0.1383, 0.2534, 0.658], ["O", 0.3975, 0.4062, 0.8933], ["N", 0.686, 0.8424, 0.6536]]}, "definitions": "The barrier for holes is the channel's valence edge less the insulator's, and that for electrons is the insulator's conduction edge less the channel's. By our own rule, the glass's valence edge passes over one filled level for every 20 anions, which in oxides usually puts it 0.2 to 0.7 eV under the highest, and with nitrogen can put it further. Its conduction edge passes over up to as many empty levels that are spread over fewer than ten atoms.", "run_times": ["r²SCAN and HSE06 on the channel's crystal (4 atoms): 11 s on 16 vCPUs (Intel Xeon).", "melt, quench and vibrations of the glass with PET-MAD, 6 runs (115 atoms): 1,496 to 3,101 s each on 4 vCPUs (AMD EPYC).", "r²SCAN relaxation of the glass in the DFT code, 6 runs (115 atoms): 349 to 1,073 s each on 16 vCPUs (Intel Xeon).", "levels of the glass in the DFT code, once with HSE06 and twice with dielectric-dependent PBE0, 6 runs (115 atoms): 582 to 804 s each on 16 vCPUs (Intel Xeon).", "melt and quench of the insulator on the channel with PET-MAD, 10 runs (296 atoms): 568 to 1,846 s each on 16 vCPUs (AMD EPYC, Intel Xeon).", "r²SCAN relaxation of the stack in the DFT code, 10 runs (386 atoms): 430 to 943 s each on 16 vCPUs (Intel Xeon)."]}